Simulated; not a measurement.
{"material": "Pnma TiSi(210) on C2/m Ni₃Sn₄(100)", "family": "joints between two conductors", "design": {"substrate": "Ni3Sn4", "film": "TiSi", "fit": 1}, "method": "One abrupt interface between two stoichiometric slabs in vacuum, at 0 K, with the film strained to the substrate. Indices are on the axes of each space group's standard setting. Each crystal was relaxed beforehand in r²SCAN+rVV10 in VASP. The learned potential PET-MAD ranked its faces and endings, and with D3 chose the arrangement, and but for magnetic metals and some other magnets set the film's thinning and inner displacements and each slab's far face, which DFT holds as they are. r²SCAN+rVV10 in our DFT code (PAW, 480 eV, dipole correction) relaxed up to 6 Å on each side of the interface, and the same atoms of each slab alone, for up to three pairs of endings. The values are those of the pair with the highest work of separation less the cost of its two cuts, which is the potential's less what the bare slabs gain in DFT. That pair's bare substrate is then looked up in a table, made once beforehand, of the slabs that this library's calculations relaxed for the same cut of that face. The lowest in the same cell and on the same k-mesh is taken, unless one on another mesh, or in a smaller cell that tiles this one, is clearly lower. Any with more paired anions is passed over. The table's slab is run as it stands, in this cell and on this k-mesh, and here it's 0.13 J/m² lower than the search's own. So the work of separation, the substrate's bare levels and the contact potential are that slab's. The bare film is the search's own, and may not be its lowest.", "check_against_measurements": {"summary": "The works were compared with published values for 30 pairs. The 6 pairs of solid elements, whose values rest on estimated surface energies, were 0.27 J/m² off (root mean square), but the 24 of a metal on a carbide, nitride or boride, mostly measured as liquid drops and then raised by 28% (the median by which the solid metals' calculated surface energies exceed their liquids' measured surface tensions), were 1.3 J/m² too high on average, and their differences hardly beat predicting none (1.15 against 1.26 J/m²). The work functions of 41 faces, nearly all of elements, were 0.31 eV off, and 0.11 eV too low on average. Works between other compounds, and the distance, are unchecked. About a fifth of the library was added after this comparison: most of its magnets, ordered alloys and semimetals, every crystal of over 24 atoms, and those with Pr, Nd or a noble gas.", "properties": {"work of separation": {"bar": "missed, with an error in a change of 1.18 J/m², against a bar of 0.45 and 1.44 for predicting no change", "least_change_taken_as_resolved": "1.45 J/m²"}, "contact potential": {"bar": "missed, with an error in a change of 0.41 eV, against a bar of 0.30 and 0.82 for predicting no change", "least_change_taken_as_resolved": "0.45 eV"}}}, "warnings": ["Nothing tests how far the two crystals would react in time, or whether this interface could be grown. Other faces, endings or oxygen contents can give very different values."], "caution": "Some of these results are doubtful; see the notes after them.", "substrate": {"formula": "Ni3Sn4", "space_group": "C2/m", "lattice_lengths_A": [12.135, 4.041, 5.201], "face": "(100)", "cells_in_the_ending": 1, "outer_planes_before_relaxing": "Ni, Sn at 0.8 Å, Sn at 2.0 Å, Ni at 2.5 Å", "on_the_relaxed_bare_face": "each element's outermost atom lies at a depth of 0.0 Å for Ni and 0.3 Å for Sn", "bare_work_function_eV": 4.39}, "film": {"formula": "TiSi", "space_group": "Pnma", "lattice_lengths_A": [6.5, 3.627, 4.988], "face": "(210)", "cells_in_the_ending": 1, "outer_planes_before_relaxing": "Ti₂Si₂, Ti₂Si₂ at 0.7 Å, Ti₂Si₂ at 2.5 Å", "on_the_relaxed_bare_face": "each element's outermost atom lies at a depth of 0.0 Å for Si and 0.4 Å for Ti", "note": "The lattice lengths are the unstrained crystal's, and the bare levels the strained film's.", "bare_work_function_eV": 4.5}, "fit": "2 cells of TiSi(210) on 5 of Ni₃Sn₄(100), with [001] along [001], in 105.1 Å² and 150 atoms; the film is strained by +4.3% and +3.7% in the plane and −1.4% along its normal", "values": {"work_of_separation_J_per_m2": 2.61, "shortest_distance_across_A": 2.15, "contact_potential_eV": 0.11}, "standard_errors": {}, "definitions": {"work_of_separation_J_per_m2": "The energy to part the interface into two relaxed slabs, with the film still strained.", "shortest_distance_across_A": "The shortest distance between an atom of the substrate and one of the film.", "contact_potential_eV": "The film's work function less the substrate's, on the bare faces that join."}, "search": ["the learned potential PET-MAD, with D3's dispersion, relaxed 30 placings of 3 pairs of endings, and has a work of separation of 3.01 J/m² for this one, against its own bare slabs", "Ni₃Sn₄ ends, before relaxing and in one cell of its face, in Ni, Sn at 0.8 Å, Sn at 2.0 Å, Ni at 2.5 Å", "TiSi ends, before relaxing and in one cell of its face, in Ti₂Si₂, Ti₂Si₂ at 0.7 Å, Ti₂Si₂ at 2.5 Å"], "other_endings": ["with Ni₃Sn₄ ending in Sn, Ni at 0.5 Å, Ni at 1.3 Å, Sn at 1.8 Å, the search's own cells rank 0.60 J/m² behind in the same DFT, and that pair was taken no further", "with Ni₃Sn₄ ending in Sn, Ni at 0.8 Å, Sn at 1.7 Å, Sn at 2.9 Å, the search's own cells rank 0.71 J/m² behind in the same DFT, and that pair was taken no further"], "bonding": "shortest distance across 2.15 Å (Si–Ni, the film's atom first); contacts within 1.17 times their covalent radii and 0.7 Å of both atoms' shortest: Si–Ni 9.5 per nm² at 2.15–2.59 Å, Ti–Ni 6.7 per nm² at 2.37–2.62 Å, Si–Sn 2.9 per nm² at 2.72–2.87 Å, Ti–Sn 6.7 per nm² at 2.78–3.40 Å", "structure": {"cell_A": [[0.0, 5.201, 0.0], [-20.203, 0.0, 0.0], [0.0, 0.0, 35.84]], "symbols": "Sn Sn Ni Ni Sn Sn Ni Sn Sn Ni Ni Sn Sn Ni Sn Sn Ni Ni Sn Sn Ni Sn Sn Ni Ni Sn Sn Ni Sn Sn Ni Ni Sn Sn Ni Sn Sn Ni Ni Sn Sn Ni Sn Sn Ni Ni Sn Sn Ni Sn Sn Ni Ni Sn Sn Ni Sn Sn Ni Ni Sn Sn Ni Sn Sn Ni Ni Sn Sn Ni Si Si Ti Ti Ti Ti Si Si Si Si Ti Ti Ti Ti Si Si Si Si Ti Ti Ti Ti Si Si Si Si Ti Ti Ti Ti Si Si Si Si Ti Ti Ti Ti Si Si Si Si Ti Ti Ti Ti Si Si Si Si Ti Ti Ti Ti Si Si Si Si Ti Ti Ti Ti Si Si Si Si Ti Ti Ti Ti Si Si Si Si Ti Ti Ti Ti Si Si", "substrate_atoms": 70, "positions_from_the_learned_potential_A": [[-14.14, 0.59, 6.73], [-16.17, 3.58, 7.66], [-16.17, 1.03, 8.45], [-14.14, 4.71, 9.18], [-14.14, 2.15, 9.63], [-16.16, 4.99, 10.79], [-14.14, 3.62, 11.67], [-12.14, 2.25, 12.43], [-14.21, 5.19, 13.59], [-14.14, 2.63, 14.21], [-12.17, 1.09, 14.76], [-16.06, 3.73, 15.61], [-14.0, 1.32, 16.59], [-16.18, 0.21, 17.49], [-10.1, 0.59, 6.73], [-12.13, 3.58, 7.66], [-12.13, 1.03, 8.45], [-10.1, 4.71, 9.18], [-10.1, 2.15, 9.63], [-12.12, 4.99, 10.79], [-10.1, 3.62, 11.67], [-8.05, 2.22, 12.5], [-10.08, 5.17, 13.6], [-10.12, 2.57, 14.1], [-8.11, 1.06, 14.92], [-12.15, 3.78, 15.41], [-10.3, 1.51, 16.46], [-10.9, 4.18, 17.58], [-6.06, 0.59, 6.73], [-8.09, 3.58, 7.66], [-8.08, 1.03, 8.45], [-6.06, 4.71, 9.18], [-6.06, 2.15, 9.63], [-8.08, 4.99, 10.79], [-6.06, 3.62, 11.67], [-4.04, 2.2, 12.56], [-6.05, 5.09, 13.71], [-6.07, 2.49, 14.29], [-4.04, 0.94, 15.07], [-8.13, 3.66, 15.5], [-6.09, 1.23, 16.76], [-8.41, 0.13, 17.36], [-2.02, 0.59, 6.73], [-4.04, 3.58, 7.66], [-4.04, 1.03, 8.45], [-2.02, 4.71, 9.18], [-2.02, 2.15, 9.63], [-4.04, 4.99, 10.79], [-2.02, 3.62, 11.67], [-20.2, 2.22, 12.55], [-2.04, 5.08, 13.7], [-2.04, 2.48, 14.29], [-20.15, 1.02, 14.94], [-4.08, 3.51, 15.59], [-1.9, 1.22, 16.66], [-3.85, 5.0, 17.52], [-18.19, 0.59, 6.73], [-0.0, 3.58, 7.66], [-0.0, 1.03, 8.45], [-18.18, 4.71, 9.18], [-18.19, 2.15, 9.63], [-0.0, 4.99, 10.79], [-18.18, 3.62, 11.67], [-16.17, 2.25, 12.52], [-18.14, 5.14, 13.7], [-18.16, 2.62, 14.25], [-16.13, 1.12, 14.95], [-0.03, 3.64, 15.58], [-18.15, 1.57, 16.59], [-19.93, 0.01, 17.46], [-15.64, 1.15, 29.11], [-0.49, 0.09, 29.11], [-13.19, 5.15, 28.7], [-18.24, 1.3, 28.7], [-16.18, 3.85, 28.34], [-1.03, 2.59, 28.34], [-13.81, 2.6, 28.48], [-18.86, 3.84, 28.48], [-12.87, 1.24, 26.61], [-17.92, 5.2, 26.61], [-0.37, 5.18, 26.5], [-15.53, 1.26, 26.5], [-13.47, 3.89, 26.04], [-18.52, 2.55, 26.05], [-0.97, 2.68, 25.85], [-16.12, 3.76, 25.85], [-0.02, 1.18, 24.24], [-15.16, 0.06, 24.24], [-17.83, 5.17, 24.08], [-12.78, 1.26, 24.08], [-0.6, 3.87, 23.64], [-15.75, 2.58, 23.64], [-18.42, 2.67, 23.49], [-13.38, 3.76, 23.48], [-17.47, 1.18, 21.87], [-12.42, 0.06, 21.86], [-15.07, 5.14, 21.69], [-20.15, 1.35, 21.72], [-18.05, 3.87, 21.2], [-13.02, 2.56, 21.18], [-15.67, 2.62, 21.11], [-0.52, 3.83, 21.09], [-14.82, 1.13, 19.34], [-19.7, 0.14, 19.59], [-2.1, 0.19, 19.38], [-17.47, 1.46, 19.36], [-15.21, 3.79, 18.93], [-0.15, 2.67, 18.82], [-12.74, 2.77, 18.55], [-17.93, 4.01, 18.49], [-5.54, 1.15, 29.11], [-10.59, 0.09, 29.11], [-3.09, 5.15, 28.7], [-8.14, 1.3, 28.7], [-6.08, 3.85, 28.34], [-11.13, 2.59, 28.34], [-3.71, 2.6, 28.48], [-8.76, 3.84, 28.48], [-2.77, 1.24, 26.61], [-7.82, 5.2, 26.61], [-10.48, 5.18, 26.5], [-5.42, 1.26, 26.5], [-3.37, 3.89, 26.04], [-8.42, 2.55, 26.05], [-11.07, 2.68, 25.85], [-6.02, 3.76, 25.85], [-10.12, 1.18, 24.24], [-5.06, 0.06, 24.24], [-7.73, 5.17, 24.08], [-2.67, 1.26, 24.08], [-10.7, 3.87, 23.64], [-5.65, 2.58, 23.64], [-8.33, 2.65, 23.5], [-3.27, 3.78, 23.48], [-7.34, 1.15, 21.9], [-2.31, 0.1, 21.87], [-4.95, 5.17, 21.67], [-10.0, 1.2, 21.69], [-7.96, 3.84, 21.26], [-2.9, 2.61, 21.18], [-5.56, 2.61, 21.12], [-10.64, 3.76, 21.15], [-4.53, 1.24, 19.3], [-9.62, 5.08, 19.36], [-12.34, 0.03, 19.37], [-7.22, 1.16, 19.43], [-5.3, 3.84, 18.98], [-10.17, 2.4, 19.09], [-2.78, 3.04, 18.58], [-7.81, 3.59, 18.66]], "relaxed_positions_A": [[-14.14, 0.59, 6.73], [-16.17, 3.58, 7.66], [-16.17, 1.03, 8.45], [-14.14, 4.71, 9.18], [-14.14, 2.15, 9.63], [-16.16, 4.99, 10.79], [-14.14, 3.62, 11.67], [-12.14, 2.24, 12.44], [-14.2, 5.19, 13.61], [-14.14, 2.63, 14.22], [-12.17, 1.09, 14.8], [-16.06, 3.75, 15.63], [-14.03, 1.39, 16.62], [-16.18, 0.24, 17.53], [-10.1, 0.59, 6.73], [-12.13, 3.58, 7.66], [-12.13, 1.03, 8.45], [-10.1, 4.71, 9.18], [-10.1, 2.15, 9.63], [-12.12, 4.99, 10.79], [-10.1, 3.62, 11.67], [-8.05, 2.2, 12.5], [-10.08, 5.17, 13.61], [-10.12, 2.56, 14.08], [-8.09, 1.08, 14.95], [-12.13, 3.78, 15.41], [-10.29, 1.53, 16.48], [-10.87, 4.18, 17.6], [-6.06, 0.59, 6.73], [-8.09, 3.58, 7.66], [-8.08, 1.03, 8.45], [-6.06, 4.71, 9.18], [-6.06, 2.15, 9.63], [-8.08, 4.99, 10.79], [-6.06, 3.62, 11.67], [-4.04, 2.19, 12.56], [-6.04, 5.11, 13.71], [-6.06, 2.51, 14.27], [-4.05, 0.95, 15.11], [-8.14, 3.67, 15.5], [-6.09, 1.26, 16.77], [-8.4, 0.1, 17.38], [-2.02, 0.59, 6.73], [-4.04, 3.58, 7.66], [-4.04, 1.03, 8.45], [-2.02, 4.71, 9.18], [-2.02, 2.15, 9.63], [-4.04, 4.99, 10.79], [-2.02, 3.62, 11.67], [-20.21, 2.21, 12.54], [-2.05, 5.09, 13.72], [-2.04, 2.5, 14.28], [-20.16, 1.05, 14.95], [-4.09, 3.53, 15.61], [-1.88, 1.29, 16.69], [-3.82, 5.03, 17.55], [-18.19, 0.59, 6.73], [-0.0, 3.58, 7.66], [-0.0, 1.03, 8.45], [-18.18, 4.71, 9.18], [-18.19, 2.15, 9.63], [-0.0, 4.99, 10.79], [-18.18, 3.62, 11.67], [-16.18, 2.24, 12.53], [-18.14, 5.16, 13.71], [-18.17, 2.63, 14.23], [-16.13, 1.14, 14.97], [-0.03, 3.66, 15.58], [-18.15, 1.6, 16.6], [-19.93, 0.03, 17.47], [-15.7, 1.16, 29.14], [-0.55, 0.1, 29.14], [-13.25, 5.16, 28.73], [-18.3, 1.3, 28.73], [-16.24, 3.86, 28.37], [-1.09, 2.6, 28.37], [-13.87, 2.61, 28.51], [-18.92, 3.85, 28.51], [-12.93, 1.25, 26.64], [-17.98, 5.21, 26.64], [-0.43, 5.19, 26.53], [-15.59, 1.27, 26.53], [-13.53, 3.9, 26.07], [-18.58, 2.56, 26.07], [-1.03, 2.69, 25.88], [-16.18, 3.77, 25.88], [-0.08, 1.19, 24.27], [-15.22, 0.07, 24.27], [-17.89, 5.17, 24.11], [-12.84, 1.27, 24.11], [-0.66, 3.88, 23.67], [-15.81, 2.58, 23.67], [-18.48, 2.68, 23.51], [-13.43, 3.77, 23.5], [-17.48, 1.2, 21.89], [-12.44, 0.07, 21.88], [-15.1, 5.15, 21.71], [-20.16, 1.37, 21.74], [-18.04, 3.89, 21.22], [-13.01, 2.57, 21.21], [-15.67, 2.63, 21.13], [-0.51, 3.85, 21.12], [-14.79, 1.16, 19.38], [-19.66, 0.15, 19.6], [-2.07, 0.22, 19.4], [-17.43, 1.47, 19.37], [-15.19, 3.81, 18.95], [-0.12, 2.7, 18.84], [-12.72, 2.79, 18.56], [-17.91, 4.01, 18.52], [-5.6, 1.16, 29.14], [-10.65, 0.1, 29.14], [-3.15, 5.16, 28.73], [-8.2, 1.3, 28.73], [-6.14, 3.86, 28.37], [-11.19, 2.6, 28.37], [-3.77, 2.61, 28.51], [-8.82, 3.85, 28.51], [-2.83, 1.25, 26.64], [-7.88, 5.21, 26.64], [-10.54, 5.19, 26.53], [-5.48, 1.27, 26.53], [-3.43, 3.9, 26.07], [-8.48, 2.56, 26.07], [-11.13, 2.69, 25.88], [-6.08, 3.77, 25.88], [-10.18, 1.19, 24.27], [-5.12, 0.07, 24.27], [-7.79, 5.17, 24.11], [-2.73, 1.27, 24.11], [-10.76, 3.88, 23.67], [-5.71, 2.58, 23.67], [-8.38, 2.65, 23.52], [-3.32, 3.78, 23.49], [-7.36, 1.16, 21.91], [-2.32, 0.1, 21.9], [-4.97, 5.17, 21.7], [-10.01, 1.23, 21.71], [-7.97, 3.83, 21.28], [-2.88, 2.61, 21.2], [-5.56, 2.63, 21.15], [-10.64, 3.78, 21.17], [-4.5, 1.27, 19.33], [-9.58, 5.09, 19.41], [-12.31, 0.08, 19.36], [-7.18, 1.18, 19.43], [-5.28, 3.86, 18.99], [-10.13, 2.41, 19.11], [-2.76, 3.09, 18.59], [-7.79, 3.6, 18.68]], "largest_force_eV_per_A": 0.016}, "notes_on_the_results": {"warnings": ["The joined cell has rearranged, moving an atom of Ni in Ni₃Sn₄ by 1.6 Å, and another search could end elsewhere.", "Alone, the slab of Ni₃Sn₄ has rearranged, moving an atom of Ni by 2.4 Å. Its bare levels are that slab's, and the work is measured against it.", "The method joins the film to the table's slab again only where under 0.5 J/m² of work is left, so this joined cell is the search's own, and may not be the lowest. A lower one would have a higher work, and could have another line-up and dipole.", "The comparison with measurements had each search's own bare slabs and joined cell, so it doesn't test a work that is found this way."]}, "run_times": ["structure search with the learned potential PET-MAD and D3 (150 atoms): 452 s on 16 vCPUs (AMD EPYC).", "r²SCAN+rVV10 relaxation of a slab in our DFT code, 7 runs (70 to 150 atoms): 195 to 1,025 s each on 16 vCPUs (Intel Xeon).", "r²SCAN+rVV10 single point of a slab in our DFT code, 7 runs (70 to 150 atoms): 68 to 581 s each on 16 vCPUs (AMD EPYC, Intel Xeon).", "r²SCAN+rVV10 single point of the table's slab in our DFT code (70 atoms): 93 s on 16 vCPUs (AMD EPYC)."]}